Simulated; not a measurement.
{"formula": "Eu3O4Br", "space_group": "Cmcm", "property": "electric field gradients and quadrupole couplings", "method": {"name": "r²SCAN", "program": "dft", "known_error": "In our tests on 74 crystals, none a known magnet or with a U, 83 quadrupole couplings lay typically 10% from the measured ones, but small ones can be far off, and in four salts with nearly degenerate d orbitals Fe's Mössbauer splittings were mostly 1.6 to 3 times too large."}, "notes": ["The gradients are for atoms at rest. Vzz is the tensor's principal value of largest size. A coupling is the size of eQVzz/h, for the isotope's tabulated quadrupole moment Q (Stone, IAEA, INDC(NDS)-0833, 2021). A site's number counts its element's sites in the structure's order.", "Spin–orbit coupling is left out, which can move the gradients at and beside Eu. In our tests it moved some heavy elements' by next to nothing, and Bi's in Bi₂Se₃ by over half.", "The gradients are those of the magnetic state, whose order, uneven filling of the orbitals or slight distortion can give a site a gradient or an asymmetry that the structure's symmetry forbids. Where it makes a site's atoms differ, the largest is given. An NQR line leaves out the hyperfine field of that order, which would split it.", "The remaining notes are on the crystal's structure and ground state.", "r²SCAN puts Eu's filled 4f levels too high, which narrows the gap of a compound of divalent Eu or closes it, and its volume can be 5% too small. It also binds trivalent Eu too weakly, by about 0.6 eV for each Eu atom beyond its usual error, in our test against measurement.", "Beside the open 4f shell of trivalent Ce, Eu or Yb, the gap in r²SCAN usually opens at the 4f levels, and was 4 to 8 times too narrow in our tests on five oxides.", "r²SCAN can choose the wrong magnetic order, or give one to a crystal that really has none."], "caution": "Some of these results are doubtful; see the notes after them.", "values": {"sites": {"Eu1": {"Vzz_1e21_V_per_m2": null}, "Eu2": {"Vzz_1e21_V_per_m2": null}, "O1": {"Vzz_1e21_V_per_m2": 0.76, "asymmetry": 0.31, "isotope": "17O", "quadrupole_coupling_size_MHz": 0.468, "highest_NQR_line_MHz": 0.138}, "O2": {"Vzz_1e21_V_per_m2": 0.52, "asymmetry": 0.09, "isotope": "17O", "quadrupole_coupling_size_MHz": 0.322, "highest_NQR_line_MHz": 0.096}, "O3": {"Vzz_1e21_V_per_m2": 1.2, "asymmetry": 0.43, "isotope": "17O", "quadrupole_coupling_size_MHz": 0.743, "highest_NQR_line_MHz": 0.215}, "Br": {"Vzz_1e21_V_per_m2": -6.51, "asymmetry": 0.83, "Vzz_axis": "at 80° to its shortest bond (to Eu)", "isotope": "79Br", "quadrupole_coupling_size_MHz": 48.6, "highest_NQR_line_MHz": 26.9}}}, "structure": {"cell": {"a": 4.125, "b": 12.085, "c": 11.771}, "sites": [["Eu", "4c", 0, 0.3774, 0.25], ["Eu", "8f", 0, 0.322, 0.6001], ["O", "4c", 0, 0.5646, 0.25], ["O", "4c", 0, 0.8017, 0.25], ["O", "8f", 0, 0.2674, 0.0886], ["Br", "4a", 0, 0, 0]], "relaxed_in": "r²SCAN", "starting_structure": "a calculated one from the Materials Project"}, "ground_state": {"method": "r²SCAN", "program": "dft", "energy_above_hull_meV_per_atom": 8, "magnetic_order": "ferromagnetic", "kind_of_order_is_decided_in_this_method": false}, "notes_on_the_results": {"notes": ["In 10²¹ V/m², Vzz comes out as +14.8 (asymmetry 0.83) at Eu1 and −14.3 (asymmetry 0.97) at Eu2. That isn't given as a value, since the f shell isn't half full, and this calculation can't be relied on for which of its orbitals are filled.", "By Löwdin's projections, Br's p orbital along the axis of Vzz holds 1.82 electrons, and the two across it 1.77 each on average. These counts move charge from anions to cations, so they compare only between sites with like neighbours, and to about 0.03 electron. In our tests an imbalance of under 0.2 electron followed the gradient poorly.", "Where the asymmetry is near 1, Vzz's sign and axis say little.", "The remaining notes are on the crystal's structure and ground state.", "Its Eu has a moment of about 6 μB, which marks it as trivalent, or nearly so. The real trivalent ion has no moment in its ground state, since its orbital moment, which is left out here, cancels its spin. r²SCAN also puts its one empty majority-spin 4f level at or just above the Fermi level, which closes any real gap or makes it far too narrow.", "The magnetic order is undecided, since the lowest states are too close to rank with confidence."]}, "run_times": {"this_property": ["r²SCAN single point with electric field gradients, 2 runs (16 atoms, spin-polarised): 69 s (288 k-points) and 2.3 min (640 k-points) on 16 vCPUs (AMD EPYC).", "r²SCAN single point (16 atoms, 288 k-points, spin-polarised): 91 s on 16 vCPUs (AMD EPYC).", "Together these used 80 vCPU-minutes."]}}